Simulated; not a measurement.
{"formula": "Na2CdGe2Se6", "space_group": "Cc", "property": "an insulator's quasiparticle gap, as photoemission measures it", "method": {"name": "G₀W₀, starting from the crystal as relaxed in r²SCAN+rVV10", "program": "dft", "settings": {"start": "HSE06"}, "as_run": ["G₀W₀ from HSE06, by the DFT code, on the structure that r²SCAN+rVV10 relaxed in the DFT code, with the screening's full dependence on frequency and without spin–orbit coupling or phonons."], "by_quantity": ["band gap, least direct gap: G₀W₀ from HSE06"], "in_general": "One step of many-body perturbation theory corrects a starting functional's band edges for screened exchange and correlation. Excitons, phonons and spin–orbit coupling, which usually lower absorption edges, are left out. Started from r²SCAN it averaged 0.1 eV above 24 simple solids' measured gaps, and started from HSE06 0.3, scattering by 0.2. From r²SCAN, shallow filled d levels left gaps too narrow, by 1.4 eV in CuCl and 0.5 in ZnO, probably partly because our basis is incomplete. The DFT code calculates the quasiparticle levels. Our own scripts extrapolate them in plane waves and k-points, interpolate the corrections onto the crystal's denser bands, and for heavy atoms may estimate spin–orbit coupling from its effect in r²SCAN."}, "notes": ["G₀W₀ from HSE06, by the DFT code, on the structure that r²SCAN+rVV10 relaxed in the DFT code, with the screening's full dependence on frequency and without spin–orbit coupling or phonons."], "structure": {"cell": {"a": 7.542, "b": 13.22, "c": 12.11, "beta": 98.49}, "sites": [["Na", "4a", 0, 0.0042, 0], ["Na", "4a", 0.1095, 0.3009, 0.633], ["Cd", "4a", 0.1692, 0.2515, 0.2906], ["Ge", "4a", 0.0483, 0.3599, 0.0106], ["Ge", "4a", 0.3589, 0.0228, 0.7623], ["Se", "4a", 0.0892, 0.0581, 0.2732], ["Se", "4a", 0.1279, 0.4333, 0.8438], ["Se", "4a", 0.3158, 0.3449, 0.1322], ["Se", "4a", 0.3433, 0.1884, 0.8182], ["Se", "4a", 0.3755, 0.2865, 0.4835], ["Se", "4a", 0.3898, 0.0034, 0.0697]], "relaxed_in": "r²SCAN+rVV10", "starting_structure": "a measured one from the Crystallography Open Database"}, "values": {"band_gap_by_G₀W₀_from_HSE06_in_eV": 3.19, "least_direct_gap_by_G₀W₀_from_HSE06_in_eV": 3.19, "excess_of_the_least_direct_gap_over_the_band_gap_by_G₀W₀_from_HSE06_in_eV": 0}, "notes_on_the_results": {"notes": ["Band gap by G₀W₀: 3.19 eV, direct, at Γ.", "In HSE06, G₀W₀'s two edge states lie 2.45 eV apart. With bare exact exchange in place of HSE06's exchange and correlation they would lie 8.1 eV apart, so screening takes back 4.9 eV. The quasiparticles' weights Z are 0.78 at the top and 0.81 at the bottom.", "Convergence: 12 k-points, with the screening and the empty bands cut off at 100 eV, give an unconverged 3.15 eV. Extrapolating the mesh, from 3 and 12 points, changes that by +0.01 eV. Extrapolating the basis, by runs with harder PAW files and cutoffs of up to 260 eV on a coarser mesh, from r²SCAN, and by a remainder that is fitted to higher cutoffs in small cells, changes it by +0.03 eV. The numerical error is about ±0.05 eV, mostly from the basis.", "Spin–orbit coupling narrows r²SCAN's gap by 0.06 eV."], "on_the_method": {"caveats": ["The numerical error is about ±0.05 eV, mostly from the basis."], "uncertainty_of_the_calculation": {"band gap": "0.05 eV"}}}, "run_times": {"this_calculation": ["G₀W₀@HSE06 quasiparticle energies with their ground state (22 atoms, 3 k-points, 1,518 bands, 100 eV screening cutoff): 45 s on 16 vCPUs (AMD EPYC).", "G₀W₀@HSE06 quasiparticle energies with their ground state (22 atoms, 12 k-points, 1,518 bands, 100 eV screening cutoff): 2.4 min on 60 vCPUs (AMD EPYC).", "G₀W₀@r²SCAN quasiparticle energies with their ground state, 2 runs (22 atoms, 1 k-point): 23 s (1,518 bands, 100 eV screening cutoff) and 60 s (1,621 bands, 105 eV screening cutoff) on 4 vCPUs (AMD EPYC).", "G₀W₀@r²SCAN quasiparticle energies with their ground state (22 atoms, 1 k-point, 3,036 bands, 165 eV screening cutoff): 49 s on 16 vCPUs (Intel Xeon).", "G₀W₀@r²SCAN quasiparticle energies with their ground state (22 atoms, 1 k-point, 5,846 bands, 260 eV screening cutoff): 77 s on 60 vCPUs (AMD EPYC).", "r²SCAN+rVV10 single point with band energies (22 atoms, 18 k-points, bands at 4 k-points): 11 s on 16 vCPUs (AMD EPYC).", "r²SCAN single point (22 atoms, 18 k-points): 24 s on 4 vCPUs (AMD EPYC).", "r²SCAN single point (22 atoms, 75 k-points): 55 s on 16 vCPUs (Intel Xeon).", "r²SCAN single point with band energies (22 atoms, 18 k-points, bands at 45 k-points): 25 s on 16 vCPUs (Intel Xeon).", "r²SCAN single point with band energies, 2 runs (22 atoms, 18 k-points): 21 s (bands at 2 k-points) and 29 s (bands at 5 k-points) on 4 vCPUs (AMD EPYC).", "r²SCAN+SOC single point with band energies (22 atoms, 18 k-points, with a search for the band edges over many further k-points): 52 s on 16 vCPUs (Intel Xeon).", "Together these used 4.9 vCPU-hours."]}}